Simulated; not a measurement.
{"formula": "YMg6Ag4", "space_group": "P-6m2", "property": "optical response and colour of a metal", "method": {"name": "r²SCAN", "program": "dft", "known_error": "In our tests on 21 metals, its reflectance near 633 nm missed the measured one by 4 percentage points in the median, but by 19 to 28 in copper, TiN and AuAl₂, and in an earlier test by 38 in VN."}, "notes": ["The spectrum is that of independent particles, without local fields or spin–orbit coupling. The free electrons' damping isn't calculated, but taken as 0.1 eV. The transitions between bands are smeared by 0.1 eV, and their lifetimes, which would smooth peaks and dips, are left out.", "A reflectance is a flat surface's at normal incidence, and the colour is that of its mirror reflection in daylight. They and ε are means over polarisations. The film is free-standing and has that mean ε, and the sunlight is AM1.5G. The sphere is far smaller than the wavelength, and a value for a range is a mean over photon energy. The dip is the lowest clear local minimum from 390 to 750 nm, and its place is only rough.", "r²SCAN puts the filled d bands of Ag too high, so any transitions from them begin too low, in a true metal by some tenths of an eV.", "The lowest plasmon is taken as the first energy at which ε₁ rises through zero with an ε₂ under 2, or under 5 if that zero is sharp. The strongest peak of energy loss can lie far higher. Over 8 eV ε₁ often grazes zero, so the plasmon can be many eV wide, and another zero could have counted. Its energy hasn't been tested against measurement."], "caution": "The crystal's structure or ground state is in some doubt; see the notes after the results.", "values": {"unscreened_plasma_energy_of_free_electrons_eV": 5.37, "least_unscreened_plasma_energy_over_polarisations_eV": 4.71, "polarisation_of_plasmon_and_onset": "along c", "lowest_plasmon_eV": 10.34, "interband_onset_eV": null, "reflectance_percent": {"450 nm": 66, "550 nm": 64, "633 nm": 65, "650 nm": 67}, "permittivity_at_633_nm": {"ε1": -9.3, "ε2": 13}, "dip_in_reflectance": {"wavelength_nm": 550, "reflectance_percent": 64}, "interband_ε2": {"0.5 eV": 100, "0.75 eV": 51, "1 eV": 26, "1.25 eV": 21, "1.5 eV": 16, "2 eV": 13, "3 eV": 8.6, "5 eV": 2.3}, "plasmonic_quality_−ε1/ε2_at_633_nm": 0.72, "colour_CIELAB": {"L*": 84, "a*": 1, "b*": -1, "C*": 1}, "sunlight_absorbed_by_an_opaque_piece_percent": 25, "daylight_through_a_10_nm_film_percent": 28, "width_of_hyperbolic_range_eV": 0.0, "absorption_of_a_small_sphere_in_water_um2_per_um3": {"400 to 700 nm": 19, "700 to 1350 nm": 3.5}, "mean_interband_ε2_from_800_to_2500_nm": 37}, "structure": {"cell": {"a": 7.866, "c": 4.284}, "sites": [["Y", "1a", 0, 0, 0], ["Mg", "3j", 0.5333, 0.4667, 0], ["Mg", "3k", 0.1986, 0.8014, 0.5], ["Ag", "1c", "1/3", "2/3", 0], ["Ag", "3k", 0.7995, 0.2005, 0.5]], "relaxed_in": "r²SCAN", "starting_structure": "a calculated one from the Alexandria database"}, "ground_state": {"method": "r²SCAN", "program": "dft", "energy_above_hull_meV_per_atom": 49, "magnetic_order": "none"}, "notes_on_the_results": {"notes": ["The free electrons' plasma energy is 5.37 eV (4.7 across c and 6.5 along c). The plasmon is given for light polarised along c, where the crystal conducts best. With the transitions between bands, the lowest plasmon lies at 10.34 eV, where that polarisation's ε₁ rises through zero and ε₂, with the free electrons' part, is 0.66.", "For light polarised along c, the ε₂ of the transitions between bands is already over 1 at 0.3 eV, the lowest energy that is looked at, so no onset is given. A clear window, in which it stays under 1 just above the plasmon, is looked for only where the plasmon lies under 5 eV.", "At 633 nm, by axis, ε is −7.2 + 15i across c and −13 + 9.7i along c. Depending on the polarisation, it reflects 60% across c and 75% along c, a contrast of 15 points.", "Between 0.5 and 5 eV, a small sphere of it in water absorbs with its most prominent peak at 4.89 eV, where its cross-section for each volume is 223 μm² per μm³ and ε is −3.1 + 2.0i for the polarisation that absorbs most. The sphere's plasmon needs ε₁ near −3.5 and a small ε₂.", "The remaining notes are on the crystal's structure and ground state.", "The crystal's relaxation moved far from the starting structure."]}, "run_times": {"this_property": ["r²SCAN single point with independent-particle optics (11 atoms, 360 k-points, 148 bands, k·p interpolation between the k-points): 3.0 min on 4 vCPUs (Intel Xeon)."]}}